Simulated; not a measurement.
{"formula": "YMnO3", "space_group": "P6_3cm", "property": "relaxed structure and ground state", "method": {"name": "PBEsol", "program": "dft", "in_general": "The crystal is relaxed with density functional theory in a plane-wave PAW code, using PBEsol, a GGA functional, with spin. DFT starts from a learned potential's guess (PET-MAD or PET-OMat) where that lies near the starting structure, and from the starting structure too where the guess goes far. A few collinear magnetic orders are tried wherever a moment survives, and the relaxation keeps the starting symmetry unless such an order lowers it. All this is at 0 K, for perfectly ordered crystals, without zero-point energy, spin–orbit coupling, a Hubbard U or long-range dispersion forces."}, "values": {"volume_Å3_per_atom": 12.07, "density_g_per_cm3": 5.28, "formation_energy_eV_per_atom": -2.703, "band_gap_eV": 0.55, "least_direct_gap_eV": 0.57, "magnetic_order": "antiferromagnetic", "net_spin_moment_μB_per_formula_unit": 0.0, "largest_atomic_spin_moment_μB": 3.0}, "structure": {"cell": {"a": 6.053, "c": 11.409}, "sites": [["Y", "2a", 0, 0, 0], ["Y", "4b", "1/3", "2/3", 0.0478], ["Mn", "6c", 0.334, 0, 0.2777], ["O", "2a", 0, 0, 0.2997], ["O", "4b", "1/3", "2/3", 0.2591], ["O", "6c", 0.3046, 0, 0.1152], ["O", "6c", 0.3612, 0, 0.4401]], "relaxed_in": "PBEsol", "starting_structure": "a measured one from the Crystallography Open Database", "before_relaxation": {"space_group": "P6_3cm", "cell": {"a": 6.139, "c": 11.407}, "sites": [["Y", "2a", 0, 0, 0], ["Y", "4b", "1/3", "2/3", 0.0408], ["Mn", "6c", 0.3352, 0, 0.2743], ["O", "2a", 0, 0, 0.2961], ["O", "4b", "1/3", "2/3", 0.2557], ["O", "6c", 0.3083, 0, 0.1116], ["O", "6c", 0.3587, 0, 0.4371]]}}, "measured": ["Measured at 293 K: a = 6.139 Å and c = 11.407 Å (Acta Crystallographica C, 2001; COD 2011820). The relaxed volume is 2.8% smaller. In the measured cell, the relaxed fractional coordinates put every atom within 0.05 Å of its measured place."], "notes_on_the_results": {"notes": ["Relaxed YMnO₃: space group P6_3cm, 30 atoms in the primitive cell, 12.07 Å³ per atom, 5.28 g/cm³", "Neighbours: Y1 and Y2 have 7 O at 2.25 to 2.41 Å. Mn has 5 O (2 at 1.86, 2 at 2.03 and 1 at 2.04 Å) [MnO₅ trigonal bipyramid]. O1 and O2 have 3 Mn at 2.03 to 2.04 Å and 1 Y at 2.29 to 2.41 Å. O3 and O4 have 1 Mn at 1.86 Å and 3 Y at 2.25 to 2.30 Å. The shortest Y–Mn distance is 3.24 Å, Mn–Mn 3.49 Å and Y–Y 3.49 Å.", "Formation energy: −2.703 eV per atom, from hcp Y (space group P6_3/mmc), α-Mn (space group I-43m, taken as ferrimagnetic, unlike the real metal) and O₂ molecules.", "Magnetism: undecided, since the lowest states are too close to rank with confidence. One has a net moment of 1.3 μB per formula unit, and the results here are for another, which is antiferromagnetic, with no net moment. Spins are opposed in 2/3 of the Mn–Mn pairs at 3.49 Å. The moments within atomic spheres, whose radii are about 0.4 of each atom's shortest bond and so grow with it, are Mn ±3.00 and ±2.88; O3 ±0.03; O4 ±0.04 μB.", "This is the lowest state found from 13 collinear starts. On the structure relaxed from parallel spins, rougher runs with fewer k-points give the states these energies in meV per Mn, by the share of Mn–Mn pairs that are opposed: this order (2/3 at 3.52 Å and 5/9 at 6.03 Å), −74; 2/3 at 3.52 Å and 4/9 at 6.03 Å, −74; 2/3 at 3.52 Å and 2/3 at 6.03 Å, −69; 4/9 at 3.52 Å and 2/9 at 6.03 Å, −46; parallel, 0. With each relaxed and with the full k-points, this state lies 81 meV per Mn below parallel spins. The list leaves out further states, from −46 up. In the list, the state at 0 is a metal.", "Band gap (PBEsol): 0.55 eV, indirect, from a point near k = (0.37, 0, 0.46) to A. The least direct gap is 0.57 eV, at A. Here k is in the reciprocal axes of the conventional cell."]}, "run_times": {"this_calculation": ["PBEsol single point, 5 runs (30 atoms, spin-polarised): from 28 s (75 k-points, light settings) to 41 s (100 k-points, light settings) on 4 vCPUs (AMD EPYC), summing to 2.9 min.", "PBEsol single point, 16 runs (spin-polarised): from 11 s (30 atoms, 75 k-points, light settings) to 2.5 min (60 atoms, 54 k-points, light settings) on 16 vCPUs, summing to 14 min.", "PBEsol relaxation, 4 runs (spin-polarised): from 25 s (30 atoms, 144 k-points, 5 steps) to 3.1 min (60 atoms, 45 k-points, 6 steps) on 16 vCPUs (AMD EPYC), summing to 6.0 min.", "PBEsol single point with band energies, 2 runs (30 atoms, 144 k-points, spin-polarised): 84 s (bands at 39 k-points) and 3.3 min (bands at 210 k-points) on 16 vCPUs.", "Together these used 6.7 vCPU-hours."]}}